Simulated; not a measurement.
{"formula": "Rh3InSnSe2", "space_group": "R-3m", "property": "orbital make-up of the electronic states", "method": {"name": "r²SCAN, with Löwdin's projections of the states", "program": "our DFT code", "known_error": "In our tests on 61 crystals, our DFT code and VASP agreed within 0.05 eV on a centre and 1 point on a share nine times in ten, but another choice of orbitals often changes a share by 10 to 60% of itself, and typically moves a centre by 0.1 eV, or by 0.3 for an early metal's d and 0.7 for a metal's p."}, "notes": ["Our DFT code projects the states on free atoms' orbitals, made orthogonal by Löwdin's method, and our own script averages over energy, so counts and shares are approximate.", "A shell's centre is the mean energy of the middle 80% of its filled states, over all its element's atoms, and its marks are the means around their 10% and 90% points. Its count includes its share of the bonds, so a formally empty shell has one too.", "Energies are from the Fermi level, and states are counted down to −12 eV, or −17 for In 5s, In 5p, Sn 5s, Sn 5p and Se 4p. A shell may have gaps between its marks, so its centre is a mean and needn't be a level. Weight in a distant band can pull a mark far out, and the centre too.", "Densities of states are of both spins, and are converged to about 5%, except beside narrow peaks and in dips. Those at the Fermi level are averaged over about 0.1 eV, so beside a steep edge they take in its tail.", "The rest of the states lies in shells that aren't named, such as most elements' outer s, or in no orbital, as between the atoms. Most metals' empty p shells aren't projected on, so their neighbours' counts and shares take in part of that weight.", "These states are calculated without spin–orbit coupling, which would split In 5p, Se 4p and Sn 5p."], "values": {"filled_shells": {"Rh 4d": {"electrons_per_atom": 8.3, "centre_eV": -2.8, "lower_mark_eV": -5.3, "upper_mark_eV": -1.1}, "In 5s": {"electrons_per_atom": 1.2, "centre_eV": -5.84, "lower_mark_eV": -7.7, "upper_mark_eV": -1.9}, "In 5p": {"electrons_per_atom": 1.8, "centre_eV": null, "lower_mark_eV": null, "upper_mark_eV": -1.1}, "Sn 5s": {"electrons_per_atom": 1.5, "centre_eV": -7.71, "lower_mark_eV": -8.6, "upper_mark_eV": -3.0}, "Sn 5p": {"electrons_per_atom": 2.3, "centre_eV": -3.59, "lower_mark_eV": -7.1, "upper_mark_eV": -0.9}, "Se 4p": {"electrons_per_atom": 4.2, "centre_eV": -4.48, "lower_mark_eV": -7.1, "upper_mark_eV": -1.3}}, "states_at_the_fermi_level_per_eV_per_atom": 0.2, "mean_states_per_eV_per_atom_in_ranges_from_the_fermi_level": {"−1.5 to 0 eV": 0.65, "−0.3 to 0 eV": 0.13, "0 to 0.3 eV": 0.46, "0 to 1.5 eV": 0.45}, "shares_at_the_fermi_level_percent": {"Rh 4d": 58, "Se 4p": 16, "Sn 5s": 8, "In 5p": 7, "Sn 5p": 4, "In 5s": 3, "the rest": 3}, "states_at_the_fermi_level_per_eV_per_atom_of_its_element": {"Rh 4d": 0.27, "In 5s": 0.047, "In 5p": 0.099, "Sn 5s": 0.12, "Sn 5p": 0.053, "Se 4p": 0.11}}, "structure": {"cell": {"a": 5.733, "c": 13.841}, "sites": [["Rh", "9d", 0.5, 0, 0.5], ["In", "3b", 0, 0, 0.5], ["Sn", "3a", 0, 0, 0], ["Se", "6c", 0, 0, 0.2909]], "relaxed_in": "r²SCAN", "starting_structure": "a calculated one, made by putting other elements into a structure from the Materials Project or the Crystallography Open Database and relaxing it with the learned potential PET-OMat"}, "ground_state": {"method": "r²SCAN", "program": "our DFT code", "energy_above_hull_meV_per_atom": 27, "magnetic_order": "none"}, "notes_on_the_results": {"notes": ["Part of In 5p lies far down, among the s bands, which pull its lower mark down to −10.6 eV, and can pull its centre too, which comes out at −3.81 eV, so neither is given as a value.", "Within 1.5 eV of the Fermi level the density of states, per eV and atom and averaged over about 0.1 eV, is highest (2.11) at the lower end of that range. Within 1.5 eV of the Fermi level it is lowest (0.11) at −0.15 eV."]}, "run_times": {"this_property": ["Our DFT code, r²SCAN single point with density of states (7 atoms, 8×8×8 k-mesh, 14×14×14 k-mesh for the density of states): 13 s on 16 vCPUs (AMD EPYC)."]}}